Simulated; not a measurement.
{"formula": "Mg2VI6", "space_group": "P-31m", "property": "one free layer's structure and bands, and the energy to peel it off the crystal", "method": {"name": "r²SCAN+U+rVV10 (U = 1 eV on V), with HSE06 for the gap that is marked so", "program": "dft", "known_error": "Layers with moments or a Hubbard U are all but untested against measurement, and in our tests of r²SCAN+rVV10 on others its exfoliation energies lay within the wide scatter of measurements for three crystals and 35% under the one measurement for a fourth, the gaps of 11 monolayers were on average a fifth narrower than tunnelling spectra give on a substrate (which itself narrows them), and the ionisation energies of three dichalcogenides were within 0.15 eV of the usual values on a substrate, so that with the narrow gaps their affinities came out 0.4 to 0.6 eV too large, while wide-gap BN's ionisation energy was 1.5 eV too small. Those tests were all without HSE06."}, "notes": ["The gap is called direct or indirect in the zone of the layer's magnetic cell.", "The layer's gap and levels depend on the Hubbard U, and on the program: in our tests on three such layers, two programs' gaps differed by 0.03 to 0.5 eV.", "The layer's other figures leave out spin–orbit coupling.", "The free layer keeps the order of spins that it has within the crystal, and no other was tried.", "The shortest contact between the crystal's layers is I–I.", "The layer was relaxed with about 14 Å of vacuum between its images, keeping its symmetry, and wasn't tested for distortions or unstable vibrations. Its cell is converged to about 0.3% by its stress, with any steps made between relaxations in fixed cells.", "The space group and the ground state are the bulk crystal's, as are the sizes of the errors in the later notes, though their warnings about the method hold for the layer too.", "The remaining notes are on the crystal's structure and ground state.", "In our tests on five chlorides and bromides, the gap in r²SCAN with a U was up to 1.5 eV too narrow.", "r²SCAN+U+rVV10 can choose the wrong magnetic order, or give one to a crystal that really has none."], "caution": "Some of these results are doubtful; see the notes after them.", "values": {"exfoliation_energy_meV_per_Å2": 12.3, "exfoliation_energy_meV_per_atom": 61, "layer_band_gap_eV": 3.17, "layer_gap_is_direct": null, "layer_least_direct_gap_eV": 3.19, "layer_least_direct_gap_at": "Γ", "layer_band_gap_hse06_eV": 4.1, "layer_band_gap_with_spin_orbit_eV": 3.15, "layer_ionisation_energy_eV": 6.06, "layer_electron_affinity_eV": 2.88, "layer_magnetic_order": "antiferromagnetic", "layer_thickness_between_outermost_nuclei_Å": 3.31, "layer_strain_when_freed_percent": 0.0, "layer_spacing_in_the_crystal_Å": 6.84, "shortest_contact_between_layers_Å": 4.25}, "structure": {"free_layer": {"layer_group_in_its_standard_setting": "p-31m", "cell": {"a": 7.154, "b": 12.391, "gamma": 90.0}, "columns": ["element", "x", "y", "height_Å", "moment_within_its_sphere_μB"], "atoms": [["Mg", 0.0, 0.3334, 0.0, 0.0], ["Mg", 0.0, 0.6666, 0.0, 0.0], ["Mg", 0.5, 0.1666, 0.0, 0.0], ["Mg", 0.5, 0.8334, 0.0, 0.0], ["V", 0.0, 0.0, 0.0, -2.69], ["V", 0.5, 0.5, 0.0, 2.69], ["I", 0.1719, 0.5, -1.654, -0.01], ["I", 0.6719, 0.0, -1.654, 0.01], ["I", 0.164, 0.164, -1.653, 0.01], ["I", 0.164, 0.836, -1.653, 0.01], ["I", 0.664, 0.336, -1.653, -0.01], ["I", 0.664, 0.664, -1.653, -0.01], ["I", 0.336, 0.336, 1.653, -0.01], ["I", 0.336, 0.664, 1.653, -0.01], ["I", 0.836, 0.164, 1.653, 0.01], ["I", 0.836, 0.836, 1.653, 0.01], ["I", 0.3281, 0.0, 1.654, 0.01], ["I", 0.8281, 0.5, 1.654, -0.01]], "relaxed_in": "r²SCAN+U+rVV10 (U = 1 eV on V)"}, "bulk_crystal": {"cell": {"a": 7.154, "c": 6.845}, "sites": [["Mg", "2c", "1/3", "2/3", 0], ["V", "1a", 0, 0, 0], ["I", "6k", 0.3286, 0, 0.2413]], "relaxed_in": "r²SCAN+U+rVV10 (U = 1 eV on V)", "starting_structure": "a guess, made by putting other elements into another crystal's structure, and relaxing or resizing it with learned potentials"}}, "ground_state": {"method": "r²SCAN+U+rVV10", "program": "dft", "energy_above_hull_meV_per_atom": 0, "magnetic_order": "antiferromagnetic"}, "notes_on_the_results": {"notes": ["The layer's gap comes out indirect, with its valence top at Γ and its conduction bottom at S, but by under 0.1 eV, too little for the method to settle.", "In HSE06, by the DFT code, at the same positions and without spin–orbit coupling, the layer's gap is 4.10 eV. The crystal's gap in HSE06 is 3.96 eV.", "In the DFT code's r²SCAN+U+rVV10, the layer's gap is 3.15 eV with spin–orbit coupling and 3.17 eV without. The run with the coupling was started with the spins along the layer's normal.", "The cell given is the layer's magnetic one, with 2 times the area of its chemical cell."]}, "run_times": {"this_property": ["r²SCAN+U+rVV10 single point, 9 runs (18 atoms, spin-polarised): from 12 s (32 k-points) to 29 s (8 k-points, cell with vacuum) on 16 vCPUs (Intel Xeon), summing to 2.9 min.", "r²SCAN+U+rVV10 relaxation in a fixed cell (18 atoms, 8 k-points, spin-polarised, cell with vacuum, 3 steps): 33 s on 16 vCPUs (Intel Xeon).", "r²SCAN+U+rVV10 single point with band energies, 5 runs (18 atoms, spin-polarised, cell with vacuum): from 41 s (8 k-points, bands at 26 k-points) to 95 s (8 k-points, bands at 32 k-points) on 16 vCPUs, summing to 5.4 min.", "HSE06 single point with band energies (18 atoms, 4 k-points, bands at 5 k-points, spin-polarised, cell with vacuum): 3.3 min on 32 vCPUs (Intel Xeon).", "HSE06 single point with band energies (18 atoms, 12 k-points, bands at 4 k-points, spin-polarised): 1.8 min on 16 vCPUs (Intel Xeon).", "r²SCAN+U+rVV10+SOC single point with band energies (18 atoms, 6 k-points, bands at 11 k-points, cell with vacuum): 87 s on 16 vCPUs (Intel Xeon).", "Together these used 5.0 vCPU-hours."]}}